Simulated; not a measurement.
{"fragment": "cyclo[CH2CH2CH2CHCH]", "formula": "C5H8", "face": "NiSi₂(111)", "about": "Part of a network of reactions for the thermal atomic layer deposition of NiSi2 on itself. The slab was cut from the crystal at rev-vdW-DF2's lattice (a = 5.437 Å), and is 10.9 Å thick, with its lowest 50% of atoms held and Si outermost. In rev-vdW-DF2 it had the lowest surface energy of 18 endings of 9 low-index faces that aren't polar, each in its smallest cell, at chemical potentials midway between those of the film's equilibria with its two neighbouring solids. In rev-vdW-DF2's tests of this slab with Cl, CO and an adatom, a finer k-mesh than the energies' moved an energy of adsorption by up to 0.02 eV (2.5%), a wider cell (where the site was the same) by 0.009 eV (1.1%), and more held layers by 0.01 eV (1.2%), where the percentages are of those energies' mean size.", "method": "Plane-wave PAW DFT. rev-vdW-DF2 made the structures and vibrations, from starts that learned potentials proposed, and r²SCAN+rVV10, optB88-vdW and RPBE are single points on those structures. optB88-vdW is close kin to rev-vdW-DF2, so their agreement shows little, and RPBE has no dispersion, so it binds large fragments too weakly. A star marks what is adsorbed. Each fragment is alone in its cell on a clean face, where a film that grows is crowded and rough. Energies are electronic, with no zero-point energy unless they say so. The slab is Ni36Si72, with its lowest 54 atoms held, in a cell of 1.15 nm² by 27.5 Å, with a dipole correction. Its k-mesh is 2×2 shifted for structures and 3×3 shifted for energies, which are extrapolated from a Gaussian smearing of 0.2 eV. Each energy had a search for lower electronic states. rev-vdW-DF2's also tested for a magnet, and the other methods have spin only where it found one. Free molecules and solids were relaxed in rev-vdW-DF2 too, in cells and meshes of their own, and each method has one cutoff for them and the slab. Atoms count as bonded within 1.22 times the sum of their covalent radii plus 0.1 Å, and hollows of different stacking aren't told apart. Wavenumbers are with the slab held still, so by the reduced mass the stretch of a bond to one of its atoms is too low, by up to about half where that atom is much the lighter.", "search": "The learned potential PET-MAD relaxed 112 starts, which were made by docking it at random sites. It then tried 96 changes to the lowest. Another learned potential relaxed 144 more starts. DFT relaxed 3 of the proposed structures.", "known_errors": ["Against 9 binding energies of H, O and small molecules on Ru, Rh and Ir, derived from measurements, the mean absolute error was 0.33 eV (29% of the mean size) in rev-vdW-DF2, 0.49 (43%) in r²SCAN+rVV10, 0.33 (29%) in optB88-vdW and 0.29 (25%) in RPBE. In rev-vdW-DF2, all of them were too strong. RPBE's error is mostly that of NH₃ and two alkanes, which it binds too weakly or not at all. In rev-vdW-DF2, 7 differences between them of over 0.2 eV (0.61 on average) were 25% off, and 100% had the right sign. So rev-vdW-DF2 missed our pass mark (0.2 eV and 25%, with differences under 50% off and 85% right in sign). Trends between faces are barely tested. No measured case had a halogen, a precursor or a large ligand, or was on Mo or a compound.", "A random 75 early fragments were searched again, about three times as hard and from another seed. In rev-vdW-DF2 that found a state over 0.1 eV lower (3% of a mean formation energy) in 6 of them, by at most 0.8 eV. The larger ones among them had had about 50 to 65 starts on PET-MAD, where later ones have 112."], "adsorption_energy_eV": {"reaction": "cyclo[CH2CH2CH2CHCH](g) → cyclo[CH2CH2CH2CHCH]*", "rev-vdW-DF2": -1.23, "r²SCAN+rVV10": -1.39, "optB88-vdW": -1.28, "RPBE": -0.28, "range": "1.11 eV, 106% of their mean size (0.16 eV without RPBE)", "signs": "agree"}, "formation_energy_eV": {"reaction": "5 CH4(g) → cyclo[CH2CH2CH2CHCH]* + 6 H2(g)", "rev-vdW-DF2": 3.58, "r²SCAN+rVV10": 4.04, "optB88-vdW": 3.52, "RPBE": 5.09, "range": "1.57 eV, 39% of their mean size (0.52 eV without RPBE)", "signs": "agree"}, "desorption": {"about": "Whole, by detailed balance with an ideal gas, assuming that every collision sticks with no barrier, on 15 sites a nm². It may react sooner. The adsorbate's atoms vibrate harmonically on a rigid slab, with imaginary modes and those under 50 cm⁻¹ raised to that, which understates the entropy of what is loosely bound.", "°C": [200, 300, 400], "rev-vdW-DF2_zero_point_change_on_adsorbing_eV": 0.04, "free_energy_of_adsorption_at_10_Pa_eV": {"rev-vdW-DF2": [0.19, 0.47, 0.76], "r²SCAN+rVV10": [0.03, 0.31, 0.6], "optB88-vdW": [0.14, 0.42, 0.71]}, "log10_rate_constant_per_s": {"rev-vdW-DF2": [6.0, 8.1, 9.6], "r²SCAN+rVV10": [4.3, 6.7, 8.4], "optB88-vdW": [5.5, 7.7, 9.2], "range": [1.7, 1.4, 1.2]}, "unbound_at_this_structure_or_too_weakly_bound_for_a_rate_in": ["RPBE"]}, "in_rev-vdW-DF2": {"bonded": "C to 1 Si (×2)", "bonds_to_the_slab_Å": {"C1–Si(s)": [1.96], "C3–Si(s)": [1.96]}, "own_bonds_Å": {"C1–C3": 1.6, "C3–C5": 1.54, "C5–C8": 1.53, "C1–C11": 1.54, "C8–C11": 1.53}, "bader_charge_e": -1.12, "bader_charges_e": {"C1": -0.59, "C3": -0.59, "C5": 0.03, "C8": 0.05, "C11": 0.04}, "work_function_eV": {"clean": 4.74, "with_it": 4.33}, "largest_move_of_a_slab_atom_Å": 0.27, "wavenumbers_cm-1": "70 102 144 197 246 264 396 515 568 679 784 844 858 899 910 952 1000 1001 1053 1073 1141 1177 1188 1236 1246 1281 1290 1292 1417 1425 1442 2886 2889 2920 2936 2937 2983 2984 2989", "poses_and_their_eV_above_it_on_the_structures_mesh": [["C to 1 Si (×2)", 0.0], ["C to 1 Si (×2)", 0.07], ["C to 1 Si (×2)", 0.15]], "structure_Å": "C1 0.00 0.00 1.82; H2 0.33 -0.95 2.28; C3 -1.60 0.00 1.82; H4 -1.93 -0.95 2.28; C5 -2.00 1.18 2.74; H6 -2.15 2.10 2.15; H7 -2.94 0.98 3.27; C8 -0.80 1.37 3.67; H9 -0.80 0.60 4.46; H10 -0.80 2.36 4.17; C11 0.40 1.17 2.74; H12 0.55 2.10 2.15; H13 1.35 0.98 3.27; Si(s) 0.92 0.05 0.09; Si(s) -2.51 0.05 0.09"}, "run_times": ["a search for a fragment's poses with the learned potential PET-MAD (121 atoms): 885 s on 16 vCPUs (AMD EPYC).", "relaxations with a learned potential, and not DFT (121 atoms): 24 s on one shared H100.", "rev-vdW-DF2 relaxation of a slab, 4 runs (108 to 121 atoms): 33 to 195 s each on 16 vCPUs (AMD EPYC).", "rev-vdW-DF2 single point on a slab, with a search for lower electronic states, 3 runs (108 to 121 atoms): 26 to 328 s each on 16 vCPUs (AMD EPYC).", "r²SCAN+rVV10 single point on a slab, with a search for lower electronic states, 2 runs (108 to 121 atoms): 128 to 297 s each on 16 vCPUs (AMD EPYC).", "optB88-vdW single point on a slab, with a search for lower electronic states, 2 runs (108 to 121 atoms): 47 to 63 s each on 16 vCPUs (AMD EPYC).", "RPBE single point on a slab, with a search for lower electronic states, 2 runs (108 to 121 atoms): 41 to 45 s each on 16 vCPUs (AMD EPYC).", "rev-vdW-DF2 force constants of an adsorbate by finite differences in the DFT code, 3 runs (121 atoms): 531 to 684 s each on 16 vCPUs (AMD EPYC)."]}